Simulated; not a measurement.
{"formula": "SrMnBi2", "space_group": "I4/mmm", "property": "dilute substitutional solute", "of": {"solute": "Al"}, "method": {"name": "r²SCAN+rVV10 supercell, relaxed in a fixed cell and corrected for its strain", "program": "dft", "known_error": "In pure non-magnetic metals, plain r²SCAN missed 22 measured heats of solution by 0.13 eV on average and up to 0.5, 32 changes of volume by 0.6 Å³ and up to 3.8, with transition metals' the worst, and 18 bindings with a vacancy by 0.07 eV and up to 0.2, and all three heats at saturation were 0.3 to 0.7 eV too high; no compound was checked; no magnet was checked in this functional."}, "notes": ["One atom of Al took the place of one of Mn or Bi or Sr in an antiferromagnetic supercell of 48 atoms that repeats every 10.2 Å, and the atoms were relaxed in the fixed cell. Each of four unlike sites was calculated.", "An element's sites are numbered in the order in which the structure lists them.", "The values leave out spin–orbit coupling.", "The remaining notes are on the crystal's structure and ground state.", "A real form can lie above another if it is made at high pressure or temperature. DFT can also misrank two forms, as r²SCAN puts rutile above anatase, and hcp Co above bcc.", "r²SCAN+rVV10 can give a metal moments that are too large, or that the real one lacks, and can choose the wrong order."], "caution": "The crystal's structure or ground state is in some doubt; see the notes after the results.", "structure": {"cell": {"a": 4.54, "c": 23.213}, "sites": [["Sr", "4e", 0, 0, 0.1147], ["Mn", "4d", 0, 0.5, 0.25], ["Bi", "4c", 0, 0.5, 0], ["Bi", "4e", 0, 0, 0.3243]], "relaxed_in": "r²SCAN+rVV10", "starting_structure": "a measured one from the Crystallography Open Database"}, "values": {"replaces": "Mn", "heat_of_solution_from_its_element_eV": 0.49, "chemical_potential_of_the_replaced_atom_for_that_heat_from_its_element_eV": -0.19, "heat_of_solution_at_saturation_eV": 0.95, "change_of_volume_Å3_per_solute_atom": 2.6}, "ground_state": {"method": "r²SCAN+rVV10", "program": "dft", "energy_above_hull_meV_per_atom": 12, "magnetic_order": "antiferromagnetic"}, "notes_on_the_results": {"notes": ["Its heat of solution on Mn is 0.49 eV, counted from fcc Al (space group Fm-3m). That is for the growth of the host that favours the solute most, with a chemical potential, counted from the element at 0 K, of −0.19 eV for Mn, in equilibrium with solid SrBi₂ (structure by analogy). The heat would be 0.65 eV on Bi1, 1.61 eV on Sr and 1.73 eV on Bi2, in the growth that favours each. So those differences needn't be site preferences. The Al prefers the site of Mn to that of Bi1 by 0.44 eV where the host is grown poorest in Mn, the site of Bi1 to that of Mn by 0.04 eV where it is poorest in Bi, and the site of Mn to that of Bi1 by 0.35 eV where it is poorest in Sr. At saturation the heat on Mn is 0.95 eV, with chemical potentials, counted from the elements at 0 K, of −0.46 eV for Al and −0.19 eV for Mn, in equilibrium with solid MnAl from the Materials Project and solid SrBi₂ (structure by analogy). That heat depends on how stable solid SrBi₂ really is, for which only a predicted structure was used. The higher the heat at saturation, the less dissolves.", "With the Al on Mn, relaxing moves the nearest atoms: 4 Bi by 0.01 Å inwards; 4 Mn by 0.03 Å outwards. The Al stays on the site, and as nearest neighbours has 4 Bi at 2.84 Å and 4 Mn at 3.24 Å. By the cell's stress and the host's bulk modulus, each atom of Al would swell the crystal by 2.6 Å³, or 9% of a mean atom's volume. The Al itself has next to no moment. The cell has a net moment of 4.85 μB.", "On Bi1 the Al would change the volume by −6.8 Å³, and has 4 Bi at 2.88 to 3.00 Å and 4 Sr at 3.62 Å. On Sr it would change the volume by −5.0 Å³, and has 8 Bi at 3.20 to 3.66 Å and 4 Mn at 4.11 to 4.13 Å. On Bi2 it would change the volume by −8.5 Å³, and has 4 Mn at 2.61 to 2.64 Å.", "No site between the atoms was calculated. Each cell was relaxed again after the Al had been pushed 0.3 Å off its place, so that no symmetry could hold it. That gained no more than 0.02 eV. A lower form may still have been missed. Zero-point motion and the entropy of vibrations are left out.", "The remaining notes are on the crystal's structure and ground state.", "The crystal lies 12 meV per atom above another structure of this formula, one from the Materials Project in space group I4/mmm too but with its atoms arranged differently."]}, "run_times": {"this_property": ["Choice of a supercell: 3 s on 16 vCPUs (AMD EPYC).", "r²SCAN+rVV10 single point, 7 runs (spin-polarised): from 44 s (8 atoms, 720 k-points) to 24 min (48 atoms, 120 k-points) on 16 vCPUs, summing to 57 min.", "r²SCAN+rVV10 relaxation in a fixed cell, 12 runs (48 atoms, 12 k-points, spin-polarised): from 67 s (4 steps) to 6.0 min (10 steps) on 16 vCPUs, summing to 38 min.", "Together these used 26 vCPU-hours.", "Its runs, timed or not, include those on the perfect crystal, but not any shared ones behind its elements' energies and its competing phases."]}}